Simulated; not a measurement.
{"formula": "Y2NbIr4Ge3", "space_group": "P-4m2", "property": "Mössbauer parameters", "of": {"nucleus": "193Ir"}, "method": {"name": "r²SCAN", "program": "dft", "known_error": "These runs use's own PAW data, which differ from the ground state's."}, "notes": ["Spin–orbit coupling is left out, which can move the gradients at and beside Ir. In our tests it moved some heavy elements' by next to nothing, and Bi's in Bi₂Se₃ by over half."], "structure": {"cell": {"a": 4.118, "c": 10.688}, "sites": [["Y", "2g", 0, 0.5, 0.2658], ["Nb", "1a", 0, 0, 0], ["Ir", "1c", 0.5, 0.5, 0.5], ["Ir", "1d", 0, 0, 0.5], ["Ir", "2g", 0, 0.5, 0.8574], ["Ge", "1b", 0.5, 0.5, 0], ["Ge", "2g", 0, 0.5, 0.6296]], "relaxed_in": "r²SCAN", "starting_structure": "a calculated one from the Alexandria database"}, "values": {"sites": {"Ir1": {"isomer_shift_mm_per_s": -0.41, "quadrupole_splitting_mm_per_s": 1.91, "Vzz_1e21_V_per_m2": 12.4, "asymmetry": 0, "Vzz_axis": "along c"}, "Ir2": {"isomer_shift_mm_per_s": -0.46, "quadrupole_splitting_mm_per_s": 1.85, "Vzz_1e21_V_per_m2": 12.0, "asymmetry": 0, "Vzz_axis": "along c"}, "Ir3": {"isomer_shift_mm_per_s": 1.23, "quadrupole_splitting_mm_per_s": 5.45, "Vzz_1e21_V_per_m2": 35.3, "asymmetry": 0.07, "Vzz_axis": "at right angles to c"}}, "mean_isomer_shift_mm_per_s": 0.4}, "ground_state": {"method": "r²SCAN", "program": "dft", "energy_above_hull_meV_per_atom": 56, "magnetic_order": "none"}, "notes_on_the_results": {"notes": ["The parameters are for atoms at rest. Velocities are for the γ ray of 73 keV. The splitting has the sign of eQVzz, for the ground level's tabulated quadrupole moment Q of +751 mb (Stone, IAEA, INDC(NDS)-0833, 2021). A site's number counts its element's sites in the structure's order.", "By Löwdin's projections in the DFT code, Ir1's d orbitals hold 8.11 electrons, and dxy + dx²−y² − (dxz + dyz)/2 − dz² is −0.17, with z along the axis of Vzz; Ir2's d orbitals hold 8.09 electrons, and dxy + dx²−y² − (dxz + dyz)/2 − dz² is −0.11, with z along the axis of Vzz; Ir3's d orbitals hold 8.05 electrons, and dxy + dx²−y² − (dxz + dyz)/2 − dz² is +0.03, with z along the axis of Vzz. These counts move charge from anions to cations, so they compare only between sites with like neighbours, and to about 0.03 electron. A positive imbalance makes Vzz more positive, but uneven p orbitals, which aren't counted, often outweigh it.", "The isomer shift is against Ir metal, from the density at the nucleus by a straight line that is fitted to the measured shifts of 7 sites. So few sites make the known error itself unsure, and five of them are complex ions, which we calculated in salts of our own choice."]}, "run_times": {"this_property": ["r²SCAN single point with electric field gradients (10 atoms, 2,250 k-points): 3.8 min on 4 vCPUs (Intel Xeon).", "r²SCAN single point with electric field gradients on a coarser k-mesh as a check (10 atoms, 968 k-points): 70 s on 4 vCPUs (Intel Xeon).", "r²SCAN single point (10 atoms, 486 k-points): 41 s on 4 vCPUs (AMD EPYC).", "Together these used 22 vCPU-minutes."]}}